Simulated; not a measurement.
{"formula": "SrGeVO5", "space_group": "C2/c", "property": "refractive index and optical absorption", "method": {"name": "r²SCAN+U by independent particles, moved to HSE06's gap, without excitons, local fields, phonons or spin–orbit coupling", "program": "dft", "known_error": "We have no test on magnets, and in our tests on 54 other crystals with direct gaps over 1.2 eV, it missed the refractive index measured below the gap by 3% on average."}, "notes": ["HSE06 can hold up moments and open a false gap in a compound that is really a metal, as many with one d electron or a mixed valence are.", "The onsets share the error of HSE06's gap. In our tests on seven magnetic oxides of Ti or V, HSE06's gap was 0.9 to 2.2 eV wider than the measured one.", "The remaining notes are on the crystal's structure and ground state.", "r²SCAN+U can choose the wrong magnetic order, or give one to a crystal that really has none.", "A U can give moments to a compound with one d electron that really has none, as it does the metal SrVO₃, and VO₂, whose ions really pair."], "caution": "Some of these results are doubtful; see the notes after them.", "values": {"refractive_index_at_long_wavelengths": 2.04, "electronic_permittivity": 4.16, "refractive_index_at_589_nm": 2.13, "refractive_index_at_589_nm_by_polarisation": {"perpendicular to the bc plane": 1.98, "along b": 2.0, "along c": 2.37}, "birefringence_at_long_wavelengths": 0.299, "birefringence_at_589_nm": 0.392, "abbe_number": null, "onset_of_direct_absorption_at_1_per_μm_eV": 2.67, "onset_above_band_gap_eV": 0.31, "onset_of_direct_absorption_at_10_per_μm_eV": 4.03, "direct_absorption_at_589_nm_per_μm": 0, "efficiency_of_an_ideal_solar_cell_0.5_μm_thick_by_direct_absorption_percent": 8.0}, "structure": {"cell": {"a": 6.762, "b": 9.075, "c": 7.069, "beta": 112.95}, "sites": [["Sr", "4e", 0, 0.3318, 0.25], ["Ge", "4e", 0, 0.6884, 0.25], ["V", "4a", 0, 0, 0], ["O", "4e", 0, 0.0521, 0.25], ["O", "8f", 0.1007, 0.2028, 0.6024], ["O", "8f", 0.194, 0.4319, 0.9171]], "relaxed_in": "r²SCAN+U (U = 1 eV on V)", "starting_structure": "a calculated one from the Alexandria database"}, "ground_state": {"method": "r²SCAN+U", "program": "dft", "energy_above_hull_meV_per_atom": 1, "magnetic_order": "antiferromagnetic"}, "notes_on_the_results": {"notes": ["Every transition is moved up by 1.51 eV, which makes the least direct gap 2.37 eV, as in HSE06. That is also its band gap, to within 0.02 eV.", "The transition across r²SCAN+U's least direct gap is forbidden or nearly so: its Kane energy 2|p|²/m is under 0.01 eV. The first transition at that point whose mean Kane energy is 1 eV or more lies 3.01 eV higher.", "Some polarisation reaches 1 per μm at 2.65 eV, and at 3.90 eV all of them do, a spread of 1.25 eV. The first polarisation lies at 12° from c and the last along b, 90° apart. In between, the strongest absorption falls back to 1.5 per μm, at 3.72 eV.", "Up to 9 eV, the mean ε₂, smoothed, has peaks of 0.56 at 2.9 eV, 3.3 at 5.1 eV and 3.6 at 7.1 eV.", "The mean index rises by 0.1045 from 656 to 486 nm, for an Abbe number of 10.8, which doesn't count, since the crystal absorbs at or near those wavelengths.", "Sunlight (AM1.5G) offers 8.1 mA/cm² above the band gap of 2.36 eV, of which a film 500 nm thick on a mirror, with no reflection at its front, absorbs 4.3. With only the radiative loss of a perfect absorber with that gap, a film's efficiency would be 8.0%. That is as uncertain as the absorption near the edge.", "The shift exceeds the gap that it corrects, so the strength of the absorption near the edge is uncertain. Where that absorption is strong, the index is uncertain too, even at long wavelengths. In a magnet one shift for all transitions is crude, and those within an ion's own shell, which colour many such crystals, are missing."]}, "run_times": {"this_property": ["HSE06 single point with band energies (32 atoms, 3×3×3 k-mesh, bands at 7 k-points, spin-polarised): 2.0 min on 16 vCPUs (AMD EPYC).", "r²SCAN+U single point with independent-particle optics, 2 runs (32 atoms, 96 k-points, spin-polarised): 1.7 min (1 k-point for the optics, 81 empty bands) and 50 min (129 empty bands) on 16 vCPUs (AMD EPYC).", "Together these used 14 vCPU-hours."]}}